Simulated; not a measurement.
{"formula": "CaIrVO6", "space_group": "C2/c", "property": "band gap and magnetic moments under pressure", "method": {"name": "r²SCAN, from cells of slightly less and more volume with the shape and atoms relaxed, at 0 K", "program": "dft", "known_error": "In our tests of r²SCAN on nine mostly stiff crystals without moments, the gap's dE/d ln V was on average 1.0 eV from the measured one and its dE/dP 7 meV per GPa, though a soft crystal's error per GPa can be many times that, and those tests say nothing of a magnet's slopes."}, "notes": ["The slopes leave out spin–orbit coupling, which can change them.", "The remaining notes are on the crystal's structure and ground state.", "With spin–orbit coupling a gap in r²SCAN is usually too narrow, so it needn't be nearer the real one than the gap without.", "The magnetic orders were compared without spin–orbit coupling, which is strong on Ir, and can change which is lowest.", "r²SCAN can choose the wrong magnetic order, or give one to a crystal that really has none."], "caution": "Some of these results are doubtful; see the notes after them.", "values": {"gap_slope_with_pressure_meV_per_GPa": -9.1, "gap_slope_with_log_volume_eV": 1.01, "least_direct_gap_slope_with_log_volume_eV": 0.74, "log_moment_slope_with_log_volume": 0.13, "hydrostatic_bulk_modulus_GPa": 111}, "structure": {"cell": {"a": 4.964, "b": 8.633, "c": 10.358, "beta": 92.41}, "sites": [["Ca", "4a", 0, 0, 0], ["Ir", "4e", 0, 0.3394, 0.25], ["V", "4e", 0, 0.64, 0.25], ["O", "8f", 0.1285, 0.4931, 0.6339], ["O", "8f", 0.172, 0.1799, 0.6527], ["O", "8f", 0.1855, 0.1765, 0.153]], "relaxed_in": "r²SCAN", "starting_structure": "a calculated one from the Alexandria database"}, "ground_state": {"method": "r²SCAN", "program": "dft", "energy_above_hull_meV_per_atom": 123, "band_gap_eV": 0.82, "band_gap_with_spin_orbit_eV": 0.64, "magnetic_order": "antiferromagnetic"}, "notes_on_the_results": {"notes": ["With 2% less and more volume (steps of 0.02 in ln V), and the shape and atoms relaxed, in the same magnetic order, the pressure changes by +2.33 and −2.11 GPa, which is a bulk modulus of 111 GPa. Each 1% of volume changes a by 0.16%, b by 0.26% and c by 0.58%, and the angles too.", "The r²SCAN gap changes by −21 meV when squeezed and by +19 meV when stretched, so dE/d ln V is 1.01 eV and dE/dP is −9.1 meV per GPa.", "The least direct gap changes by −16 meV when squeezed and by +14 meV when stretched, so its dE/d ln V is 0.74 eV and its dE/dP is −6.7 meV per GPa.", "The integral of the spin density's size, which is 0.23 μB per atom, changes by −0.27% when squeezed and by +0.23% when stretched, so d ln m/d ln V is 0.13.", "A slope of under 1 eV in the volume is within the method's error, so even its sign is unsure.", "The remaining notes are on the crystal's structure and ground state.", "The crystal's relaxation began in space group P-31c with 18 atoms in the primitive cell, and didn't keep that symmetry.", "The pattern of the opposed spins is in doubt, since the order that was lowest in rougher runs seems to lack a change of structure by which the ground state gained.", "Against the structure on which the magnetic orders were first compared, the lowest one's relaxation strains the crystal by up to 2.3% and shifts atoms by up to 0.23 Å.", "The ground state's band edges weren't searched for again with spin–orbit coupling, so its gap with that may be too wide.", "Without a U, the gap in r²SCAN of a compound with moments on an open d shell can be several times too narrow."]}, "run_times": {"this_property": ["r²SCAN relaxation in a fixed cell, 11 runs (36 atoms, 96 k-points, spin-polarised): from 53 s (2 steps) to 3.5 min (4 steps) on 16 vCPUs, summing to 23 min.", "r²SCAN single point with band energies, 3 runs (36 atoms, 96 k-points, bands at 85 k-points, spin-polarised): 77 s to 1.9 min each on 16 vCPUs, summing to 4.8 min.", "Together these used 7.4 vCPU-hours."]}}